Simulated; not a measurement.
{"formula": "Zr3VRu4", "space_group": "P4/mmm", "property": "magnetic ground state among collinear orders", "method": {"name": "r²SCAN", "program": "dft", "known_error": "On metals of V to Ni other than oxides and halides in our tests, it told rightly whether a magnet has a net moment or is an antiferromagnet in 82 of 96, made strong magnets' net moments 14% too large on average, and gave moments to 13 of 22 that have no magnetic order. Its competing phases and elements may have used any of our builds. Put on one zero, their energies agreed within 0.13 meV per atom in nine of ten, but about one magnetic run in fifty ended in another state."}, "notes": ["The moments are spins alone, and a site's is that within a sphere whose radius is about 0.4 of its atom's shortest bond.", "Plain r²SCAN's moments in the antiferromagnetic metals that we tested were about right where the measured ones are large, but 1 to 2 μB too high where those are about 2 μB or less. Plain r²SCAN also gives moments, small or large, to many metals that have no magnetic order."], "caution": "Some of these results are doubtful; see the notes after them.", "values": {"magnetic_order": "antiferromagnetic", "kind_of_order_is_decided_in_this_method": true, "net_moment_μB_per_formula_unit": 0.0, "site_moments_μB": {"V": [1.1, -1.1]}, "list_of_orders": [{"order": "the ground state's order (spins opposed in half of the V–V pairs at 3.21 Å, all at 4.55 Å and all at 12.69 Å)", "energy_meV_per_magnetic_atom": -45}, {"order": "spins opposed in half of the V–V pairs at 3.21 Å, all at 4.55 Å and none at 12.69 Å", "energy_meV_per_magnetic_atom": -35}, {"order": "spins opposed in half of the V–V pairs at 3.21 Å, half at 4.55 Å and none at 12.69 Å", "energy_meV_per_magnetic_atom": -9.4}, {"order": "parallel spins", "energy_meV_per_magnetic_atom": 0}, {"order": "spins opposed in all of the V–V pairs at 3.21 Å, none at 4.55 Å and all at 12.69 Å", "energy_meV_per_magnetic_atom": 21}]}, "structure": {"cell": {"a": 3.214, "c": 12.686}, "sites": [["Zr", "1a", 0, 0, 0], ["Zr", "2g", 0, 0, 0.2602], ["V", "1b", 0, 0, 0.5], ["Ru", "2h", 0.5, 0.5, 0.1291], ["Ru", "2h", 0.5, 0.5, 0.3884]], "relaxed_in": "r²SCAN", "starting_structure": "a calculated one from the Alexandria database"}, "ground_state": {"method": "r²SCAN", "program": "dft", "energy_above_hull_meV_per_atom": 63}, "notes_on_the_results": {"notes": ["By their coarse meshes of k-points, the list's energies can be several meV off.", "Spins are opposed in half of the V–V pairs at 3.21 Å and in all at 4.54 Å. The spins form alternating (101) layers, 3.1 Å apart.", "This is the lowest state found from eight collinear starts. The list's distances and energies, per V, are from rougher runs with fewer k-points, on the structure relaxed from parallel spins. With the two compared states relaxed and with the full k-points, this state lies 47 meV per V below parallel spins. The list leaves out further states, from +4.3 up."]}}